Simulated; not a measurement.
{"formula": "BaZnOSe", "space_group": "Cmcm", "property": "elastic stiffness", "method": {"name": "r²SCAN, from the stresses under strains of about 1% with the atoms relaxed, at 0 K", "program": "dft", "known_error": "In our tests of r²SCAN on semiconductors and insulators without moments, the bulk modulus was typically 6% from the measured one (167 crystals), and the shear modulus 4%, mostly too high (57)."}, "notes": ["The constants are the independent ones, in Voigt's notation, with x along a and y in the plane of a and b.", "The first three moduli are a polycrystal's, as Hill's means of Reuss's and Voigt's bounds, and they give the sound speeds and the Debye temperature. The hydrostatic bulk modulus is a single crystal's, in the limit of zero pressure. The minimum conductivity is Cahill's estimate of what vibrations alone would carry in the same solid fully disordered, at high temperature, and isn't the crystal's.", "An elastically stable crystal can still have unstable vibrations.", "The remaining notes are on the crystal's structure and ground state.", "The gap of an oxide of Zn, Cd, In or tetravalent Sn in r²SCAN is often half the real one."], "structure": {"cell": {"a": 4.082, "b": 13.255, "c": 6.187}, "sites": [["Ba", "4c", 0, 0.3977, 0.25], ["Zn", "4c", 0, 0.0932, 0.25], ["O", "4a", 0, 0, 0], ["Se", "4c", 0, 0.6934, 0.25]], "relaxed_in": "r²SCAN", "starting_structure": "a calculated one from the Open Quantum Materials Database"}, "values": {"bulk_modulus_GPa": 58.7, "shear_modulus_GPa": 35.3, "young_modulus_GPa": 88.2, "poisson_ratio": 0.25, "elastically_stable": true, "elastic_constants_GPa": {"C11": 121, "C12": 49.6, "C13": 16.9, "C22": 84.5, "C23": 27.7, "C33": 138, "C44": 29.3, "C55": 26.8, "C66": 47.7}, "density_g_per_cm3": 5.91, "hydrostatic_bulk_modulus_GPa": 58.3, "bulk_modulus_bounds_GPa": [58.3, 59.2], "shear_modulus_bounds_GPa": [33.1, 37.4], "universal_anisotropy_index": 0.66, "bulk_over_shear_modulus": 1.67, "young_moduli_along_x_y_z_GPa": [91.9, 61.0, 129], "linear_compressibilities_along_x_y_z_per_TPa": [4.46, 7.52, 5.17], "longitudinal_sound_speed_km_per_s": 4.23, "transverse_sound_speed_km_per_s": 2.44, "mean_sound_speed_km_per_s": 2.71, "debye_temperature_K": 293, "minimum_lattice_thermal_conductivity_W_per_m_K": 0.67}, "ground_state": {"method": "r²SCAN", "program": "dft", "energy_above_hull_meV_per_atom": 25, "magnetic_order": "none"}, "run_times": {"this_property": ["r²SCAN relaxation in a fixed cell for the elastic constants, 6 runs (8 atoms, 144 k-points): from 10 s (4 steps) to 17 s (5 steps) on 16 vCPUs (AMD EPYC), summing to 80 s.", "r²SCAN relaxation in a fixed cell for the elastic constants (8 atoms, 144 k-points, 1 step): 13 s on 4 vCPUs (AMD EPYC).", "Together these used 22 vCPU-minutes."]}}